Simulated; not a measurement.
{"formula": "SrAl2Si2", "space_group": "P-3m1", "property": "phonon spectrum", "method": {"name": "harmonic phonons by finite displacements in r²SCAN", "program": "The DFT code for the forces and phonopy 4.13 for the interpolation, with our own scripts for the force constants and sums", "known_error": "In our tests on crystals that r²SCAN makes metals without moments, the entropy at 298 K was typically 2% from the measured one and at worst 13% too low (13 crystals), the highest optical frequency at Γ, without any longitudinal shift, typically 4% and at worst 14% (14), and the zone's boundary wasn't tested."}, "notes": ["The force constants are from frozen waves at 8 distinct wavevectors, on a superlattice that is at least 14 Å across.", "The electrons are smeared by 0.15 eV, which weakens any anomaly that comes from the Fermi surface.", "The sums over the modes are given whether or not the crystal survives to each temperature, and leave out anharmonicity, thermal expansion and the electrons' part.", "The k-points can move a metal's low modes far: in our tests a denser mesh raised one by half in one metal, and made a large imaginary one real in another.", "An instability that the Fermi surface causes between the calculated wavevectors could be missed, as could a weak one to a uniform strain.", "The Debye temperature is that of a Debye spectrum with the same mean frequency, and can lie far from the usual one, which rests on the sound waves.", "The dispersion's lines are in the reciprocal axes of the conventional cell, and run from Γ up to the wave that doubles the primitive cell. A point with * is interpolated, which is least sure for the lowest branches, and can make a real mode imaginary."], "caution": "Some of these results are doubtful; see the notes after them.", "structure": {"cell": {"a": 4.191, "c": 7.443}, "sites": [["Sr", "1a", 0, 0, 0], ["Al", "2d", "1/3", "2/3", 0.3755], ["Si", "2d", "1/3", "2/3", 0.7226]], "relaxed_in": "r²SCAN", "starting_structure": "a calculated one from the Materials Project"}, "values": {"has_imaginary_modes": false, "highest_frequency_cm-1": 388, "optical_frequencies_at_gamma_cm-1": [113, 113, 130, 130, 169, 241, 318, 346, 369, 369, 372, 372], "frequencies_at_zone_boundary_cm-1": {"A": [62, 62, 92, 92, 120, 132, 137, 137, 242, 320, 368, 368, 371, 375, 375], "L": [90, 95, 118, 142, 163, 177, 203, 244, 269, 313, 331, 345, 346, 355, 364], "M": [99, 106, 127, 131, 158, 168, 204, 246, 272, 310, 329, 345, 346, 353, 360]}, "dispersion_cm-1": {"(ζ, 0, 0)": {"ζ = 0": [0, 0, 0, 113, 113, 130, 130, 169, 241, 318, 346, 369, 369, 372, 372], "ζ = 1/8*": [42, 45, 76, 124, 133, 139, 145, 168, 238, 315, 332, 364, 370, 376, 378], "ζ = 1/4": [76, 79, 115, 134, 151, 152, 179, 206, 236, 309, 317, 353, 363, 374, 387], "ζ = 3/8*": [92, 101, 124, 135, 160, 160, 205, 235, 255, 304, 324, 346, 356, 357, 377], "ζ = 1/2": [99, 106, 127, 131, 158, 168, 204, 246, 272, 310, 329, 345, 346, 353, 360]}, "(ζ, ζ, 0)": {"ζ = 0": [0, 0, 0, 113, 113, 130, 130, 169, 241, 318, 346, 369, 369, 372, 372], "ζ = 1/6*": [79, 98, 119, 143, 156, 174, 183, 210, 235, 308, 314, 353, 361, 369, 382], "ζ = 1/4": [98, 108, 123, 165, 171, 198, 207, 234, 246, 300, 316, 338, 348, 354, 371], "ζ = 1/3*": [102, 115, 115, 175, 189, 189, 217, 247, 247, 306, 306, 333, 333, 352, 371], "ζ = 1/2": [99, 106, 127, 131, 158, 168, 204, 246, 272, 310, 329, 345, 346, 353, 360]}, "(0, 0, ζ)": {"ζ = 0": [0, 0, 0, 113, 113, 130, 130, 169, 241, 318, 346, 369, 369, 372, 372], "ζ = 1/8*": [20, 20, 36, 110, 110, 131, 131, 167, 241, 316, 351, 369, 369, 373, 373], "ζ = 1/4*": [39, 39, 69, 104, 104, 134, 134, 161, 241, 316, 360, 368, 368, 374, 374], "ζ = 3/8*": [55, 55, 96, 96, 99, 136, 136, 147, 242, 318, 368, 368, 368, 375, 375], "ζ = 1/2": [62, 62, 92, 92, 120, 132, 137, 137, 242, 320, 368, 368, 371, 375, 375]}}, "density_of_states": {"bin_width_cm-1": 20, "percent_of_modes": [0, 0, 1, 2, 7, 10, 5, 7, 9, 5, 5, 5, 5, 1, 0, 9, 5, 12, 11, 2]}, "mean_frequency_cm-1": 233, "mean_frequency_by_element_cm-1": {"Sr": 113, "Al": 253, "Si": 274}, "debye_temperature_of_the_mean_frequency_K": 447, "widest_gap_cm-1": 28, "branch_groups": [{"branches": 9, "range_cm-1": [0, 272], "kinetic_energy_percent": {"Al": 41, "Sr": 33, "Si": 26}}, {"branches": 6, "range_cm-1": [300, 388], "kinetic_energy_percent": {"Si": 61, "Al": 39}}], "zero_point_energy_meV_per_atom": 43.4, "vibrational_free_energy_meV_per_atom": {"50 K": 43, "100 K": 41, "200 K": 28, "298 K": 5, "600 K": -106, "1000 K": -311}, "vibrational_entropy_J_per_K_mol_atoms": {"50 K": 1.8, "100 K": 7.1, "200 K": 18.0, "298 K": 26.4, "600 K": 42.7, "1000 K": 55.2}, "isochoric_heat_capacity_J_per_K_mol_atoms": {"50 K": 4.3, "100 K": 11.6, "200 K": 19.4, "298 K": 22.1, "600 K": 24.2, "1000 K": 24.7}, "isochoric_specific_heat_at_298_K_J_per_g_K": 0.56, "mean_on_site_force_constant_N_per_m": {"Sr": 72, "Al": 114, "Si": 138}, "rms_displacement_along_one_axis_at_298_K_Å": {"Sr": 0.092, "Al": 0.089, "Si": 0.084}, "rms_displacement_along_one_axis_at_0_K_Å": {"Sr": 0.043, "Al": 0.054, "Si": 0.051}, "rms_displacement_by_axis_at_298_K_Å": {"Sr": {"c": 0.093, "perpendicular to c": 0.091}, "Al": {"c": 0.091, "perpendicular to c": 0.088}, "Si": {"c": 0.085, "perpendicular to c": 0.083}}}, "ground_state": {"method": "r²SCAN", "program": "dft", "energy_above_hull_meV_per_atom": 0, "magnetic_order": "none"}, "notes_on_the_results": {"notes": ["The zone's boundary is listed only where a wave doubles the cell. The softest mode there has 62% of its kinetic energy on Sr, 23% on Si and 15% on Al, and moves the atoms mostly perpendicular to c. Sr moves furthest.", "It's calculated as a metal, without LO–TO splitting, so if the real crystal has a gap, the top of each band of modes may be too low.", "The remaining notes are on the crystal's structure and ground state.", "Learned potentials relaxed some other structures of this formula and put them higher, and DFT didn't calculate them, so one may still be lower."]}, "run_times": {"this_property": ["r²SCAN single point, 41 runs: from 11 s (5 atoms, 864 k-points) to 41 s (20 atoms, 216 k-points) on 16 vCPUs, summing to 16 min.", "phonopy, phonon spectrum and thermal properties from given force constants (5 atoms): 2 s on 4 vCPUs (AMD EPYC).", "phonopy, phonon density of states from given force constants (5 atoms): 2 s on 4 vCPUs (AMD EPYC).", "phonopy, phonon dispersion from given force constants (5 atoms): 2 s on 4 vCPUs (AMD EPYC).", "Together these used 4.4 vCPU-hours."]}}